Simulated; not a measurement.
{"formula": "CaMgSe2", "space_group": "Cmcm", "property": "refractive index and optical absorption", "method": {"name": "r²SCAN+rVV10 by independent particles, moved to HSE06's gap, without excitons, local fields, phonons or spin–orbit coupling", "program": "dft", "known_error": "In our tests on 54 crystals with direct gaps over 1.2 eV, it missed the refractive index measured below the gap by 3% on average, while Abbe numbers were about a quarter too high, and absorption near the edge was often only half the measured."}, "notes": ["The onsets share the error of HSE06's gap. In our tests on 150 semiconductors to which it gave 1 to 4 eV, HSE06 missed the measured gap by 0.3 eV on average, and was up to about 1 eV too narrow in ionic ones.", "The remaining notes are on the crystal's structure and ground state.", "The gap in r²SCAN+rVV10 is typically 20 to 30% too narrow, by our tests."], "structure": {"cell": {"a": 4.222, "b": 16.557, "c": 5.758}, "sites": [["Ca", "4c", 0, 0.1847, 0.25], ["Mg", "4c", 0, 0.4188, 0.25], ["Se", "4c", 0, 0.5717, 0.25], ["Se", "4c", 0, 0.8181, 0.25]], "relaxed_in": "r²SCAN+rVV10", "starting_structure": "a calculated one from the Alexandria database"}, "values": {"refractive_index_at_long_wavelengths": 2.28, "electronic_permittivity": 5.18, "refractive_index_at_589_nm": 2.4, "refractive_index_at_589_nm_by_polarisation": {"along a": 2.35, "along b": 2.39, "along c": 2.45}, "birefringence_at_long_wavelengths": 0.078, "birefringence_at_589_nm": 0.1, "abbe_number": 14, "onset_of_direct_absorption_at_1_per_μm_eV": 3.35, "onset_above_band_gap_eV": 0.16, "onset_of_direct_absorption_at_10_per_μm_eV": 4.13, "direct_absorption_at_589_nm_per_μm": 0, "efficiency_of_an_ideal_solar_cell_0.5_μm_thick_by_direct_absorption_percent": 2.1}, "ground_state": {"method": "r²SCAN+rVV10", "program": "dft", "energy_above_hull_meV_per_atom": 92, "magnetic_order": "none"}, "notes_on_the_results": {"notes": ["Every transition is moved up by 0.24 eV, which makes the least direct gap 3.19 eV, as in HSE06. That is also its band gap.", "The transition across r²SCAN+rVV10's least direct gap, at Γ, is allowed: its Kane energy 2|p|²/m is 3.01 eV, as a mean over polarisations (0.00 along a, 0.00 along b and 9.0 along c).", "Some polarisation reaches 1 per μm at 3.20 eV, and at 3.62 eV all of them do, a spread of 0.43 eV. By axis, it is first reached at 3.38 eV along a, 3.62 eV along b and 3.20 eV along c.", "Up to 10 eV, the mean ε₂, smoothed by 0.1 eV, has a peak of 9.6 at 6.5 eV.", "Sunlight (AM1.5G) offers 1.1 mA/cm² above the band gap of 3.19 eV, of which a film 500 nm thick on a mirror, with no reflection at its front, absorbs 0.8. With only the radiative loss of a perfect absorber with that gap, a film's efficiency would be 2.1%.", "The remaining notes are on the crystal's structure and ground state.", "The crystal's relaxation began in space group Pnma with 16 atoms in the primitive cell, and ended within 0.03 Å of the higher symmetry of space group Cmcm."]}, "run_times": {"this_property": ["HSE06 single point with band energies (8 atoms, 48 k-points, bands at 4 k-points): 14 s on 16 vCPUs (AMD EPYC).", "r²SCAN+rVV10 single point with independent-particle optics (8 atoms, 120 k-points, 60-point k-mesh for the optics, 100 bands, k·p interpolation between the k-points): 44 s on 4 vCPUs (AMD EPYC).", "r²SCAN+rVV10 single point with independent-particle optics (8 atoms, 120 k-points, 1 k-point for the optics, 27 empty bands): 17 s on 4 vCPUs (AMD EPYC).", "Together these used 7.8 vCPU-minutes."]}}